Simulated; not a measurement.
{"formula": "RhSn2", "space_group": "I4/mcm", "property": "relaxed structure and ground state", "method": {"name": "LAK", "program": "VASP 6.6.1", "in_general": "The crystal is relaxed with density functional theory in VASP, a plane-wave PAW code, using LAK, a meta-GGA functional, with spin. DFT starts from a learned potential's guess (PET-MAD or PET-OMat) where that lies near the starting structure, and from the starting structure too where the guess goes far. A few collinear magnetic orders are tried wherever a moment survives, and the relaxation keeps the starting symmetry unless such an order lowers it. All this is at 0 K, for perfectly ordered crystals, without zero-point energy, spin–orbit coupling, a Hubbard U or long-range dispersion forces. VASP gives the energies, forces and stresses, and our own optimiser moves the atoms and the cell, with the stress corrected for the finite cutoff."}, "caution": "Some of these results are doubtful; see the notes after them.", "structure": {"cell": {"a": 6.566, "c": 5.814}, "sites": [["Rh", "4a", 0, 0, 0.25], ["Sn", "8h", 0.1628, 0.6628, 0]], "relaxed_in": "LAK", "starting_structure": "a measured one from the Crystallography Open Database", "before_relaxation": {"space_group": "I4/mcm", "cell": {"a": 6.41, "c": 5.656}, "sites": [["Rh", "4a", 0, 0, 0.25], ["Sn", "8h", 0.1605, 0.6605, 0]]}}, "values": {"volume_Å3_per_atom": 20.89, "density_g_per_cm3": 9.02, "formation_energy_eV_per_atom": -0.212, "band_gap_eV": 0.0, "magnetic_order": "none"}, "measured": ["Measured at an unlisted temperature: a = 6.410 Å and c = 5.656 Å (Havinga et al., Journal of the Less-Common Metals 27, 169, 1972; COD 1523795). The relaxed volume is 7.9% larger. In the measured cell, the relaxed fractional coordinates put every atom within 0.03 Å of its measured place."], "notes_on_the_results": {"notes": ["Relaxed RhSn₂: space group I4/mcm, 6 atoms in the primitive cell, 20.89 Å³ per atom, 9.02 g/cm³", "Neighbours: Rh has 8 Sn at 2.86 Å and 2 Rh at 2.91 Å. Sn has 4 Rh at 2.86 Å and 11 Sn at 3.02 to 3.61 Å.", "Formation energy: −0.212 eV per atom, from fcc Rh (space group Fm-3m) and grey Sn (space group Fd-3m).", "Magnetism: no moments. No lower state came from starting with parallel spins.", "Band gap (LAK): none, so it is a metal. The density of states at the Fermi level, averaged over about 0.1 eV, is 0.41 per eV per atom.", "With the PAW file Sn_sv_GW, LAK's forces can be rough on this run's grid, so the atoms' positions and the cell may be slightly off."], "on_the_method": {"caveats": ["With the PAW file Sn_sv_GW, LAK's forces can be rough on this run's grid, so the atoms' positions and the cell may be slightly off."]}}, "run_times": {"this_calculation": ["VASP, LAK single point, 4 runs (6 atoms): from 2.1 min (192 k-points, light settings) to 5.8 min (360 k-points) on 4 vCPUs, summing to 15 min.", "The learned potential PET-OMat, finite-difference Hessian to precondition DFT's relaxation, 2 runs (6 atoms): 7 to 12 s each on 4 vCPUs.", "VASP, LAK relaxation (6 atoms, 192 k-points, 6 steps): 18 min on 4 vCPUs (AMD EPYC).", "VASP, LAK relaxation (6 atoms, 360 k-points, 4 steps): 7.8 min on 16 vCPUs (Intel Xeon).", "VASP, LAK single point with band energies (6 atoms, 7×7×7 k-mesh, bands at 94 k-points): 3.2 min on 16 vCPUs (AMD EPYC).", "Together these used 5.1 vCPU-hours."]}}